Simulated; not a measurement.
{"formula": "SrAg2F6", "space_group": "P2_1/m", "property": "band gap and magnetic moments under pressure", "method": {"name": "r²SCAN, from cells of slightly less and more volume with the shape and atoms relaxed, at 0 K", "program": "dft", "known_error": "In our tests of r²SCAN on nine mostly stiff crystals without moments, the gap's dE/d ln V was on average 1.0 eV from the measured one and its dE/dP 7 meV per GPa, though a soft crystal's error per GPa can be many times that, and those tests say nothing of a magnet's slopes."}, "notes": ["The remaining notes are on the crystal's structure and ground state.", "r²SCAN can choose the wrong magnetic order, or give one to a crystal that really has none."], "caution": "Some of these results are doubtful; see the notes after them.", "values": {"gap_slope_with_pressure_meV_per_GPa": -40.0, "gap_slope_with_log_volume_eV": 1.73, "least_direct_gap_slope_with_log_volume_eV": 0.76, "log_moment_slope_with_log_volume": 0.22, "hydrostatic_bulk_modulus_GPa": 43.3}, "structure": {"cell": {"a": 4.004, "b": 11.922, "c": 5.651, "beta": 98.4}, "sites": [["Ag", "4f", 0.2285, 0.0891, 0.2034], ["Sr", "2e", 0.7296, 0.25, 0.6839], ["F", "2e", 0.1778, 0.25, 0.3936], ["F", "2e", 0.2754, 0.25, 0.9208], ["F", "4f", 0.2196, 0.5781, 0.0529], ["F", "4f", 0.313, 0.5839, 0.5793]], "relaxed_in": "r²SCAN", "starting_structure": "a calculated one from the Alexandria database"}, "ground_state": {"method": "r²SCAN", "program": "dft", "energy_above_hull_meV_per_atom": 66, "band_gap_eV": 1.1, "magnetic_order": "antiferromagnetic"}, "notes_on_the_results": {"notes": ["With 2% less and more volume (steps of 0.02 in ln V), and the shape and atoms relaxed, in the same magnetic order, the pressure changes by +0.94 and −0.79 GPa, which is a bulk modulus of 43.3 GPa. Each 1% of volume changes a by 0.33%, b by 0.28% and c by 0.37%, and the angles too.", "The r²SCAN gap changes by −37 meV when squeezed and by +32 meV when stretched, so dE/d ln V is 1.73 eV and dE/dP is −40.0 meV per GPa.", "The least direct gap changes by −17 meV when squeezed and by +13 meV when stretched, so its dE/d ln V is 0.76 eV and its dE/dP is −17.6 meV per GPa.", "The integral of the spin density's size, which is 0.20 μB per atom, changes by −0.42% when squeezed and by +0.45% when stretched, so d ln m/d ln V is 0.22.", "A slope of under 1 eV in the volume is within the method's error, so even its sign is unsure.", "The remaining notes are on the crystal's structure and ground state.", "The crystal's relaxation began in space group P-31m with 9 atoms in the primitive cell, and didn't keep that symmetry.", "Against the structure on which the magnetic orders were first compared, the lowest one's relaxation strains the crystal by up to 36.2% and shifts atoms by up to 1.29 Å.", "Without a U, the gap in r²SCAN of a compound with moments on an open d shell can be several times too narrow."]}, "run_times": {"this_property": ["r²SCAN relaxation in a fixed cell, 7 runs (36 atoms, 84 k-points, spin-polarised): from 85 s (1 step) to 3.8 min (6 steps) on 16 vCPUs, summing to 20 min.", "r²SCAN single point, 3 runs (18 atoms, 140 k-points, spin-polarised): 27 to 34 s each on 16 vCPUs (AMD EPYC), summing to 93 s.", "r²SCAN single point with band energies, 3 runs (18 atoms, 140 k-points, spin-polarised): from 33 s (bands at 46 k-points) to 44 s (bands at 44 k-points) on 16 vCPUs (AMD EPYC), summing to 1.9 min.", "Together these used 6.4 vCPU-hours."]}}